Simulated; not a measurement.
{"formula": "LaS", "space_group": "Fm-3m", "property": "the optical frequencies, with the atoms that move in each", "method": {"name": "lattice dynamics at Γ, starting from the crystal as relaxed in AM05", "program": "VASP 6.6.1", "run_in": "AM05", "as_run": ["VASP calculated the vibrations at Γ from displacements in AM05, for the relaxed crystal."], "in_general": "The harmonic frequencies at the zone centre of the primitive cell are calculated in the ground state's own method and magnetic order, for a metal or an insulator. They leave out the longitudinal shift, anharmonicity and the rest of the zone, so they can't show that a crystal is stable. Against 15 or more crystals' measurements, r²SCAN's and HSE06's highest frequency was typically 2 or 3% off, more if soft. Our DFT code gives the force constants, or VASP the forces on displaced atoms, from which our own scripts take them. The scripts impose the crystal's symmetry and the acoustic sum rule, and find the modes."}, "notes": ["VASP calculated the vibrations at Γ from displacements in AM05, for the relaxed crystal."], "structure": {"cell": {"a": 5.809}, "sites": [["La", "4a", 0, 0, 0], ["S", "4b", 0.5, 0.5, 0.5]], "relaxed_in": "AM05", "starting_structure": "a measured one from the Crystallography Open Database"}, "values": {"lowest_optical_vibration_at_Γ_in_cm⁻¹": 264, "highest_vibration_at_Γ_without_the_longitudinal_shift_in_cm⁻¹": 264}, "notes_on_the_results": {"notes": ["Optical vibrations at Γ in cm⁻¹: 264 (×3). Its kinetic energy is 81% S and 19% La.", "Each element's frequency in cm⁻¹, if one of its atoms moved in every primitive cell, all in step, with the other atoms held, as a root mean square over sites and directions: La 114 and S 238. The root mean square of all the frequencies at Γ, with the three acoustic ones as zero, is 187 cm⁻¹."]}, "run_times": {"this_calculation": ["VASP, AM05 forces in one displaced cell for Γ phonons, 2 runs (2 atoms, 16×16×16 k-mesh): 48 to 52 s each on 16 vCPUs."]}}